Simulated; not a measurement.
{"formula": "ScPdGe", "space_group": "P-62m", "property": "surface energy and work function", "of": {"face": "(1 1 -2 1)", "terminations": ["PdGe, with Sc at 0.40 Å beneath it as cut", "2 Ge, with 2 Sc at 0.20 Å beneath it as cut"]}, "method": {"name": "r²SCAN on a slab", "program": "dft", "known_error": "In our r²SCAN tests, work functions were 0.2 eV too low on average and up to 0.7 (37 faces of 16 crystals), and five elements' mean surface energies within 21% of measurement; compounds' are untested."}, "notes": ["The surface stress is rough: in our test on one face of a metal, it went from 0.8 to 1.9 N/m with the mesh and the thickness.", "The cut breaks 15.0 Sc–Pd (2.96 to 3.16 Å), 11.6 Sc–Ge (2.81 to 2.84 Å), 8.3 Pd–Ge (2.57 to 2.58 Å), 6.6 Sc–Sc (3.47 Å) and 3.3 Pd–Pd (2.89 Å) bonds per nm², for the two new faces together.", "The slab's two sides differ, so its energy and stress are their means, and any pair of numbers is in the order of the terminations.", "The slab is bare and stoichiometric. A learned potential (PET-OMat) chose its cut and starting positions, from which r²SCAN relaxed it, with its middle held. A reconstruction may have been missed, and no other thickness was tried."], "caution": "The crystal's structure or ground state is in some doubt; see the notes after the results.", "structure": {"cell": {"a": 6.71, "c": 3.945}, "sites": [["Sc", "3f", 0.4231, 0, 0], ["Pd", "3g", 0.7515, 0, 0.5], ["Ge", "1a", 0, 0, 0], ["Ge", "2d", "1/3", "2/3", 0.5]], "relaxed_in": "r²SCAN", "starting_structure": "a calculated one from the Materials Project", "slab": {"atoms": 45, "thickness_A": 12.8, "surface_cell": {"a": 7.78, "b": 7.78, "gamma": 96.6}}}, "values": {"mean_surface_energy_J_per_m2": 1.38, "work_function_eV": [4.25, 4.31], "mean_tensile_surface_stress_averaged_over_directions_N_per_m": 1.1, "outer_atoms_move_out_from_slab_middle_A": [{"Pd": -0.4, "Ge": 0.16}, {"Ge": 0.02}]}, "ground_state": {"method": "r²SCAN", "program": "dft", "energy_above_hull_meV_per_atom": 0, "magnetic_order": "none"}, "notes_on_the_results": {"notes": ["The remaining notes are on the crystal's structure and ground state.", "Learned potentials relaxed some other structures of this formula and put them higher, and DFT didn't calculate them, so one may still be lower."]}, "run_times": {"this_property": ["The learned potential PET-OMat, first guess at the structure, which DFT may not use (9 atoms): 8 s on 4 vCPUs (Intel Xeon).", "The learned potential PET-OMat, screening and relaxations of candidate slabs, 3 runs (at most 112 atoms): from 27 s (1 face) to 3.6 min (11 faces) on 16 vCPUs, summing to 5.1 min.", "r²SCAN relaxation in a fixed cell, 4 runs (cell with vacuum): from 32 s (27 atoms, 60 k-points, 4 steps) to 3.3 min (54 atoms, 30 k-points, 5 steps) on 16 vCPUs, summing to 5.5 min.", "r²SCAN single point, 5 runs: from 49 s (18 atoms, 756 k-points) to 2.2 min (45 atoms, 49 k-points, cell with vacuum) on 16 vCPUs, summing to 7.0 min.", "r²SCAN single point, 3 runs (9 atoms): from 46 s (1,377 k-points) to 3.0 min (1,512 k-points) on 4 vCPUs (Intel Xeon), summing to 5.7 min.", "Together these used 5.1 vCPU-hours.", "These runs were for 4 cuts of its faces together."]}}